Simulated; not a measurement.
{"formula": "Y3Bi2Se", "space_group": "P-3m1", "property": "relaxed structure and formation energy", "method": {"name": "r²SCAN+rVV10", "program": "our DFT code", "known_error": "On compounds with a large volume per atom in our tests, it missed measured formation enthalpies by 0.06 eV per atom and volumes by 1.7% on average. Its competing phases and elements may have used any of our builds. Put on one zero, their energies agreed within 0.13 meV per atom in nine of ten, but about one magnetic run in fifty ended in another state."}, "notes": ["A learned potential took the relaxation's first steps, and DFT finished it. No distortion of lower symmetry was looked for, except any that an order of spins or orbitals brings, so the crystal may be unstable against one.", "The values with spin–orbit coupling rest on a further run, with no atom moved. All the others leave it out. In our tests on six compounds, our DFT code and VASP differed by 0.01 eV per atom on average in the coupling's effect on the formation energy.", "The hull is built from a list of measured and predicted phases of these elements, in the same method. Most of those were relaxed by a learned potential and then loosely by DFT, which in a few left the potential's cell as it was.", "In our tests the cohesive energies of 22 transition metals missed by 0.4 eV per atom on average, and a compound carries its elements' errors in proportion.", "Without spin–orbit coupling, which lowers free atoms of Tl, Pb, Bi and Po, the cohesive energy is too high.", "The states at the Fermi level are averaged over about 0.1 eV.", "A label such as Y1 counts that element's sites, in the structure's order.", "The formation energy is relative to hcp Y (ferromagnetic in r²SCAN+rVV10, unlike the real metal; the moments lower that metal by about 40 meV per Y atom), rhombohedral Bi and trigonal Se.", "Our list of phases has no other structure of this formula, so none was compared."], "structure": {"cell": {"a": 4.325, "c": 10.573}, "sites": [["Y", "1a", 0, 0, 0], ["Y", "2d", "1/3", "2/3", 0.3495], ["Bi", "2d", "1/3", "2/3", 0.8246], ["Se", "1b", 0, 0, 0.5]], "relaxed_in": "r²SCAN+rVV10", "before_relaxation": {"source": "a calculated one from the Open Quantum Materials Database", "space_group": "P-3m1", "cell": {"a": 4.341, "c": 10.632}, "sites": [["Y", "1a", 0, 0, 0], ["Y", "2d", "1/3", "2/3", 0.3522], ["Bi", "2d", "1/3", "2/3", 0.8245], ["Se", "1b", 0, 0, 0.5]]}}, "values": {"formation_energy_eV_per_atom": -1.423, "energy_above_hull_meV_per_atom": 18, "cohesive_energy_eV_per_atom": 4.89, "band_gap_eV": 0.0, "states_at_fermi_level_per_eV_per_atom": 0.28, "unenhanced_sommerfeld_coefficient_mJ_per_K2_per_mol_of_atoms": 0.67, "density_g_per_cm3": 7.4, "volume_Å3_per_atom": 28.54, "magnetic_order": "none", "formation_energy_with_spin_orbit_eV_per_atom": -1.407, "band_gap_with_spin_orbit_eV": 0.0, "states_at_fermi_level_with_spin_orbit_per_eV_per_atom": 0.3, "dimensions_of_bonding": 3, "is_polar": false, "nearest_neighbours_Å": {"Y–Se": 2.96, "Y–Bi": 3.1}, "neighbours": {"Y1": "6 Bi at 3.11 Å [octahedron]", "Y2": "3 Se at 2.96 Å and 3 Bi at 3.10 Å", "Bi": "6 Y (3 at 3.10 and 3 at 3.11 Å) [octahedron]", "Se": "6 Y at 2.96 Å [SeY₆ octahedron, angles 86 to 94°]"}, "lowest_mixture_of_other_formulas": [{"formula": "YBi", "space_group": "Fm-3m", "share_of_atoms": 0.667, "formation_energy_eV_per_atom": -1.141, "structure_is_from": "the Materials Project"}, {"formula": "YSe", "space_group": "Fm-3m", "share_of_atoms": 0.333, "formation_energy_eV_per_atom": -2.041, "structure_is_from": "the Materials Project"}], "energy_above_that_mixture_meV_per_atom": 18}, "notes_on_the_results": {"notes": ["Through its 3 Se, Y2 shares edges with 3 Y, and corners with 9 Y (Y–Se–Y 94 to 180°). That count leaves out Bi.", "The relaxed crystal is itself among the listed phases, one from OQMD.", "No lower state came from starting with parallel spins."]}, "run_times": {"relaxation_and_ground_state": ["The learned potential PET-MAD, first guess at the structure, which DFT may not use (6 atoms): 25 s on 4 vCPUs (AMD EPYC).", "Our DFT code, r²SCAN+rVV10 single point, 5 runs (6 atoms): from 5 s (81 k-points, spin-polarised) to 34 s (243 k-points, spin-polarised, light settings) on 4 vCPUs, summing to 57 s.", "Our DFT code, r²SCAN+rVV10 relaxation (6 atoms, 243 k-points, 5 steps): 7 s on 4 vCPUs (AMD EPYC 9R45).", "Our DFT code, r²SCAN+rVV10 single point with band energies (6 atoms, 243 k-points, bands at 139 k-points): 10 s on 4 vCPUs (Intel Xeon 6975P-C).", "Our DFT code, r²SCAN+rVV10 single point with density of states (6 atoms, 144 k-points, 1,152-point k-mesh for the density of states): 9 s on 4 vCPUs (Intel Xeon 6975P-C).", "Our DFT code, r²SCAN+rVV10+SOC single point with density of states (6 atoms, 144 k-points, 1,152-point k-mesh for the density of states): 20 s on 4 vCPUs (Intel Xeon 6975P-C).", "Together these used 8.5 vCPU-minutes."]}}